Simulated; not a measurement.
{"formula": "CaFeOSe", "space_group": "Cmc2_1", "property": "quasiparticle band gap", "method": {"name": "G₀W₀ from r²SCAN, without phonons or spin–orbit coupling, but for the values that name the coupling", "program": "VASP 6.6.1", "known_error": "In our tests on 16 magnetic insulators of 3d metals, G₀W₀ from r²SCAN missed the measured gap, mostly an optical one, by 0.35 eV on average and by 1.1 at worst, and was usually too narrow."}, "notes": ["VASP gives the quasiparticle levels, in the ground state's magnetic order, and our own scripts extrapolate them in k-points and basis and interpolate them between k-points.", "Coordinates of k are in the reciprocal axes of the conventional cell.", "The remaining notes are on the crystal's structure and ground state.", "r²SCAN can choose the wrong magnetic order, or give one to a crystal that really has none.", "r²SCAN puts the magnetic metals Cr, Fe and Co too low in energy beside many of their compounds, so this crystal's energy above the hull may be too high."], "structure": {"cell": {"a": 3.907, "b": 13.053, "c": 5.897}, "sites": [["Ca", "4a", 0, 0.168, 0], ["Fe", "4a", 0, 0.4571, 0.1395], ["O", "4a", 0, 0.4253, 0.4539], ["Se", "4a", 0, 0.1532, 0.4969]], "relaxed_in": "r²SCAN", "starting_structure": "a calculated one from the Open Quantum Materials Database"}, "values": {"band_gap_eV": 1.91, "gap_type": "indirect", "valence_top_at": "zone-boundary point k = (0.5, 0.5, 0)", "conduction_bottom_at": "Γ", "least_direct_gap_eV": 2.05, "least_direct_gap_at": "zone-boundary point k = (0.5, 0.5, 0)", "numerical_error_eV": 0.09, "band_gap_with_spin_orbit_eV": 1.91, "band_gap_in_r²SCAN_eV": 1.36, "quasiparticle_weight_at_valence_top": 0.63, "quasiparticle_weight_at_conduction_bottom": 0.73}, "measured": ["Measured: band gap 2.11 eV (polar orthorhombic layered polymorph (Cmc21), powder, diffuse reflectance UV-visible spectroscopy)."], "ground_state": {"method": "r²SCAN", "program": "our DFT code", "energy_above_hull_meV_per_atom": 45, "band_gap_eV": 1.33, "magnetic_order": "antiferromagnetic"}, "notes_on_the_results": {"notes": ["In r²SCAN the conduction-band bottom lies elsewhere, at the zone-boundary point k = (0.5, 0.5, 0).", "By their charge within the atoms' spheres, the states at the top are 85% Fe d, and those at the bottom 31% Fe d. In these runs r²SCAN's own gap is 1.36 eV. The electrons' permittivity ε∞, in the RPA on r²SCAN's orbitals, is 5.3 on the finest mesh. The quasiparticles' weights Z are 0.63 at the top and 0.73 at the bottom.", "Convergence: meshes of 6, 24 and 36 k-points, with the screening and the empty bands cut off at 100 eV, put the two edge states 1.82 eV apart. Extrapolating the mesh changes that by +0.01 eV, and extrapolating the basis by +0.08 eV. These steps are numerical, and only their sum is G₀W₀'s gap. The basis's effect was found on a coarse mesh, with cutoffs of up to 370 eV, and carried to these states by a fit on their orbitals. The gap's numerical error is about ±0.09 eV, mostly from the basis.", "With spin–orbit coupling and the spins along c, the gap is 1.91 eV. The shifts are those of like states in self-consistent r²SCAN+U, at the edges' k-points and others near them in energy. That run has a U of 4 eV, starts from the collinear filling of the d orbitals, and tries no other."]}, "run_times": {"this_property": ["Our DFT code, r²SCAN single point with band energies (8 atoms, 320 k-points, bands at 13 k-points, spin-polarised): 15 s on 16 vCPUs (AMD EPYC)."]}}